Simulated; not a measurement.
{"capacitor": "A film of tetragonal (P4mm) PbTiO₃ (001), 17 cation planes thick, ending in TiO₂, at −2% strain, between SrO-ended SrRuO₃(001) electrodes", "model": "It's a periodic stack at 0 K, which starts as one domain with abrupt, coherent interfaces, though the search may move their outermost anions. One slab of the electrode joins the film's top to the next image's bottom, which shorts the capacitor. The cell's area is 14.4 Å², each plane has 1 of the film's cations, and the electrodes are strained onto it. The strain is biaxial, and counted from the stress-free polar bulk. Below, the bulk is a crystal that is held at the film's lattice in the plane, and relaxed across it. All but three planes at each face of the film move sideways as one, so in its middle the octahedra can't tilt, nor the film polarise in its plane. Each electrode is centred on the fourfold axis of a simple perovskite's cell, and the stack is held to whatever symmetry it has.", "method": "Plane-wave PAW DFT in VASP 6.6.1 at 520 eV, with 6 irreducible k-points, Gaussian smearing of 0.15 eV and no spin. For each face the learned potential PET-MAD proposed structures, from the registries that keep a simple perovskite's fourfold axis, at one orientation of the electrode. The whole stack's atoms and its third cell vector were then relaxed in r²SCAN+rVV10, with PET-MAD proposing the steps. Every other method is a single point on that structure. A barrier is the distance from the Fermi level to the film's band edge, extrapolated to its outermost cations along the straight line of the electrostatic potential at its middle's atoms, whose slope is the field. In a polar (001) fluorite that line is fitted with a tail from each face, which falls to 31% a plane, so its field is the one that the middle would have without the faces' distortions. r²SCAN+rVV10's edges are those of a crystal that repeats the film's middle, on a Γ-centred mesh and without spin–orbit coupling. Each other method's edges are those, moved by its difference from r²SCAN+rVV10 in the bulk. r²SCAN+rVV10, PBEsol, LDA and RPBE, whose gaps are too small, are each self-consistent in the whole stack, as is TASK, whose gap is wider. The values with HSE06's edges keep r²SCAN+rVV10's potential and Fermi level in the stack. HSE06's shift of the bulk's edges is calculated with the PAW file Pb_d, and everything else with Pb_d_GW. The polarisation is the Berry phase of the crystal that repeats the middle, and the displacement field adds the electrons' response to the film's field, by PBEsol's optical permittivity. A layer's offset is null where it lacks a fifth or more of the bulk's anions. A contact is a pair within 1.2 times the sum of its covalent radii, and isn't a bond where anions lie between two metals.", "known_errors": "These ideal interfaces miss our marks against measured ones, which are rough, oxidised and full of defects. Our 52 barriers with HSE06's edges are a mean of 0.6 eV (28%) off, counting three that we couldn't calculate as wholly wrong, and their changes between electrodes 0.47 eV (94%), with 71% of signs right. In GaN the Fermi level always came out too near the valence band, by up to 1.2 eV. In our own tests, HSE06 in the whole stack differed from its edges alone by a mean of 0.15 eV, and by up to 0.7 (25%). An electrode twice as thick moved two stacks' barriers by up to 0.07 eV (3%), and Quantum ESPRESSO matched VASP's PBEsol barriers to a mean of 0.01 eV (under 1%). The barriers' changes on switching also miss our mark. Eight are a mean of 0.7 eV (130%) from measured ones, which is worse than guessing no change. SrRuO₃'s screening length on BaTiO₃ is 2.1 and 3.4 times two measured ones. An electrode twice as thick moved two stacks' changes by 0.05 eV (14 and 10%). Faces of nearly the same energy can have very different barriers, and the search can miss a lower one. Between HfO₂, Hf₀.₅Zr₀.₅O₂ and ZrO₂ on one electrode, beyond the usual shift between those films, 30% of the barriers differed by over 0.25 eV (14% of their mean), and the worst by 2.5 eV, which can reverse the change on switching. So such a difference may come from the face that was found, and not from the film or electrode.", "numerical_checks": "The relaxation took 16 DFT points, and left a largest force of 0.013 eV/Å. A single point with spin, repeated with a tighter tolerance as it hadn't settled, ended with moments of up to 1.42 µB, on Ru, and an energy 0.269 eV a cell lower. A finer k-mesh moves PBEsol's barriers by up to 0.085 eV (4.9% of its gap), and the voltage across the film from -1.893 to -1.778 V (by 6%). Spin moves r²SCAN+rVV10's barriers by up to 0.027 eV (1.3% of its gap), and the voltage across the film from -2.311 to -2.267 V (by 2%).", "doubts": ["Some of these results are doubtful; see the notes after them."], "the_film's_bulk": {"lattice": "held at the film's in the plane", "atoms_in_its_cell": 5, "that_cell's_r²SCAN+rVV10_edges_A": [3.801, 3.801, 4.436], "angles_deg": [90.0, 90.0, 90.0], "gaps_eV": {"r²SCAN+rVV10": 2.09, "PBEsol": 1.73, "LDA": 1.67, "RPBE": 1.82, "TASK": 2.6, "HSE06": 3.0}, "the_polar_phase's_r²SCAN+rVV10_polarisation_across_the_film_uC_per_cm2": 110.5, "its_PBEsol_optical_permittivity": 6.44}, "the_electrodes": {"crystal": "cubic perovskite SrRuO₃", "face": "SrO-ended SrRuO₃(001)", "r²SCAN+rVV10_bulk_a_b_c_A": [3.919, 3.919, 3.919], "principal_strains_to_fit_the_film_percent": [-3.0, -3.0], "atomic_planes": 7, "atoms_in_its_first_plane": {"Sr": 1, "O": 1}}, "on_switching": {"about": "The downward state is the upward one inverted. Each electrode keeps one registry in both polarities, but its bonding can change. The effective screening length is ε₀ times the barrier's change over the displacement field's, and is negative where that bonding outweighs the imperfect screening.", "either_electrode": {"electron_barrier_with_the_polarisation_pointing_away_less_towards_it_eV": {"the_methods_agree_in_sign": "yes", "PBEsol_on_a_finer_k-mesh": 1.78, "r²SCAN+rVV10_with_spin": 2.27}}}, "polarised_upwards": {"outcome": "It stays polar, with 67% of the bulk's polarisation across its middle.", "between_the_outermost_cation_planes_A": 33.46, "barriers_at_the_bottom_and_top_eV": {"HSE06's edges on r²SCAN+rVV10's line-up": {"for_electrons": [2.39], "for_holes": [0.48]}, "r²SCAN+rVV10": {"for_electrons": [1.84, -0.47], "for_holes": [0.12, 2.43]}, "PBEsol": {"for_electrons": [1.44, -0.46], "for_holes": [0.17, 2.06]}, "LDA": {"for_electrons": [1.38, -0.46], "for_holes": [0.16, 2.01]}, "RPBE": {"for_electrons": [1.52, -0.46], "for_holes": [0.18, 2.15]}, "TASK": {"for_electrons": [2.13, -0.47], "for_holes": [0.35, 2.95]}, "PBEsol_on_a_finer_k-mesh": {"for_electrons": [1.41, -0.37], "for_holes": [0.2, 1.98]}, "r²SCAN+rVV10_with_spin": {"for_electrons": [1.81, -0.46], "for_holes": [0.15, 2.42]}}, "r²SCAN+rVV10_in_the_middle": {"upward_polarisation_of_its_structure_at_no_field_uC_per_cm2": 74.3, "upward_displacement_field_uC_per_cm2": 70.4, "strain_across_the_film_percent": -5.5}, "r²SCAN+rVV10_cation_planes_from_the_bottom": {"height_A": [0.0, 2.14, 4.18, 6.34, 8.38, 10.53, 12.57, 14.73, 16.76, 18.92, 20.95, 23.11, 25.14, 27.3, 29.32, 31.46, 33.46], "cations'_offset_above_their_layer's_anions_A": [0.32, 0.33, 0.3, 0.34, 0.3, 0.34, 0.3, 0.34, 0.3, 0.34, 0.3, 0.34, 0.3, 0.33, 0.29, 0.31, 0.23], "that_offset_in_the_bulk_A": [0.45, 0.63, 0.45, 0.63, 0.45, 0.63, 0.45, 0.63, 0.45, 0.63, 0.45, 0.63, 0.45, 0.63, 0.45, 0.63, 0.45], "states_at_the_Fermi_level_per_eV_and_cation": [0.0035, 0.00036, 5e-05, 1e-05, 2e-06, 3e-07, 2.2e-07, 1.4e-06, 7.1e-07, 1.5e-05, 1.9e-05, 0.00016, 0.0024, 0.0021, 0.28, 0.0046, 0.41], "cations'_mean_Bader_charge_e": [2.29, 1.44, 2.3, 1.44, 2.3, 1.44, 2.3, 1.44, 2.3, 1.44, 2.3, 1.44, 2.3, 1.43, 2.29, 1.43, 2.26]}, "r²SCAN+rVV10_interfaces": {"bottom": {"outermost_cations_to_the_electrode's_first_plane_A": 2.2, "that_plane's_buckling_A": 0.33, "outermost_non-metals'_heights_beyond_those_cations_A": {"O": [0.32, 0.32]}, "contacts_from_the_film_to_the_electrode": [{"pair": "Ti–O", "per_nm2": 6.9, "shortest_and_mean_A": [2.36, 2.36]}, {"pair": "O–Sr", "per_nm2": 27.7, "shortest_and_mean_A": [2.56, 2.56]}, {"pair": "Ti–Sr", "per_nm2": 27.7, "shortest_and_mean_A": [3.37, 3.37]}], "Bader_charge_of_the_electrode's_nearer_half_e_per_nm2": 2.85, "outermost_non-metals'_mean_Bader_charges_e": {"O": -1.28}, "search": "Of 2 structures relaxed on PET-MAD, no other was distinct and low enough to try in DFT."}, "top": {"outermost_cations_to_the_electrode's_first_plane_A": 1.95, "that_plane's_buckling_A": 0.29, "outermost_non-metals'_heights_beyond_those_cations_A": {"O": [-0.23, -0.23]}, "contacts_from_the_film_to_the_electrode": [{"pair": "Ti–O", "per_nm2": 6.9, "shortest_and_mean_A": [1.81, 1.81]}, {"pair": "O–Sr", "per_nm2": 27.7, "shortest_and_mean_A": [3.01, 3.01]}, {"pair": "Ti–Sr", "per_nm2": 27.7, "shortest_and_mean_A": [3.41, 3.41]}], "Bader_charge_of_the_electrode's_nearer_half_e_per_nm2": -0.13, "outermost_non-metals'_mean_Bader_charges_e": {"O": -1.28}, "search": "Of 2 structures relaxed on PET-MAD, no other was distinct and low enough to try in DFT."}}, "r²SCAN+rVV10_structure": {"formula": "Ti9O36Pb8Sr4Ru3", "cell_A": [[3.801, 0.0, 0.0], [0.0, 3.801, 0.0], [0.0, 0.0, 49.968]], "atoms_x_y_z_A": "O 1.90 1.90 -6.47; Sr 0.00 0.00 -6.35; O 0.00 1.90 -4.41; O 1.90 0.00 -4.41; Ru 1.90 1.90 -4.28; O 1.90 1.90 -2.36; Sr 0.00 0.00 -2.03; O 1.90 0.00 -0.32; O 0.00 1.90 -0.32; Ti 1.90 1.90 0.00; O 1.90 1.90 1.81; Pb 0.00 0.00 2.14; O 1.90 0.00 3.89; O 0.00 1.90 3.89; Ti 1.90 1.90 4.18; O 1.90 1.90 6.01; Pb 0.00 0.00 6.34; O 1.90 0.00 8.08; O 0.00 1.90 8.08; Ti 1.90 1.90 8.38; O 1.90 1.90 10.20; Pb 0.00 0.00 10.53; O 1.90 0.00 12.27; O 0.00 1.90 12.27; Ti 1.90 1.90 12.57; O 1.90 1.90 14.39; Pb 0.00 0.00 14.73; O 1.90 0.00 16.46; O 0.00 1.90 16.46; Ti 1.90 1.90 16.76; O 1.90 1.90 18.58; Pb 0.00 0.00 18.92; O 1.90 0.00 20.66; O 0.00 1.90 20.66; Ti 1.90 1.90 20.95; O 1.90 1.90 22.77; Pb 0.00 0.00 23.11; O 1.90 0.00 24.85; O 0.00 1.90 24.85; Ti 1.90 1.90 25.14; O 1.90 1.90 26.96; Pb 0.00 0.00 27.30; O 1.90 0.00 29.03; O 0.00 1.90 29.03; Ti 1.90 1.90 29.32; O 1.90 1.90 31.15; Pb 0.00 0.00 31.46; O 1.90 0.00 33.22; O 0.00 1.90 33.22; Ti 1.90 1.90 33.46; O 1.90 1.90 35.27; Sr 0.00 0.00 35.55; O 0.00 1.90 37.29; O 1.90 0.00 37.29; Ru 1.90 1.90 37.41; O 1.90 1.90 39.40; Sr 0.00 0.00 39.50; O 0.00 1.90 41.45; O 1.90 0.00 41.45; Ru 1.90 1.90 41.51"}}, "notes_on_the_results": {"doubts": ["In this stack, in r²SCAN+rVV10 a band edge at a face is past the Fermi level, so carriers have spilled into the film. "]}, "run_times": ["r²SCAN+rVV10 relaxation of the film's bulk crystal in VASP, 2 runs (5 atoms): 415 to 538 s each on 32 vCPUs (AMD EPYC).", "r²SCAN+rVV10, PBEsol, LDA, RPBE, TASK band edges of the film's bulk crystal in VASP (5 atoms): 76 s on 32 vCPUs (AMD EPYC).", "r²SCAN+rVV10, HSE06 band edges of the film's bulk crystal in VASP (5 atoms): 550 s on 32 vCPUs (AMD EPYC).", "r²SCAN+rVV10 Berry phases and PBEsol optical permittivity of the film's bulk crystal in VASP (5 atoms): 615 s on 32 vCPUs (Intel Xeon).", "r²SCAN+rVV10 relaxation of an electrode's bulk crystal in VASP (5 atoms): 482 s on 16 vCPUs (AMD EPYC).", "search for an interface's structure with the learned potential PET-MAD, 2 runs (35 atoms): 61 to 62 s each on 8 vCPUs (Intel Xeon).", "first relaxation of a capacitor with the learned potential PET-MAD (60 atoms): 15 s on 8 vCPUs (AMD EPYC).", "r²SCAN+rVV10 relaxation of a capacitor in VASP, with steps from PET-MAD, 3 runs (60 atoms): 781 to 3,077 s each on 32 vCPUs (AMD EPYC, Intel Xeon).", "r²SCAN+rVV10 single point of a capacitor in VASP, with Bader charges by critic2, 2 runs (60 atoms): 342 to 460 s each on 32 vCPUs (AMD EPYC, Intel Xeon).", "PBEsol, LDA, RPBE single points of a capacitor in VASP (60 atoms): 450 s on 32 vCPUs (Intel Xeon).", "PBEsol single point of a capacitor in VASP (60 atoms): 518 s on 32 vCPUs (AMD EPYC).", "r²SCAN+rVV10 single point of a capacitor with spin in VASP (60 atoms): 1,416 s on 32 vCPUs (Intel Xeon).", "tighter r²SCAN+rVV10 single point of a capacitor with spin in VASP (60 atoms): 5,517 s on 32 vCPUs (AMD EPYC).", "TASK single point of a capacitor in VASP (60 atoms): 383 s on 32 vCPUs (Intel Xeon).", "r²SCAN+rVV10 band edges and Berry phase of a crystal that repeats the film's middle in VASP (5 atoms): 92 s on 32 vCPUs (Intel Xeon)."]}